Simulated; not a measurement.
{"formula": "La3CeNd2N6", "space_group": "C2/m", "property": "electric field gradients and quadrupole couplings", "method": {"name": "r²SCAN", "program": "our DFT code", "known_error": "In our tests on 74 crystals, 83 quadrupole couplings of various elements lay typically 10% from the measured ones, and within 25% four times in five, though small ones can be far off."}, "notes": ["The gradients are for atoms at rest. Vzz is the tensor's principal value of largest size. A coupling is the size of eQVzz/h, for the isotope's tabulated quadrupole moment Q (Stone, IAEA, INDC(NDS)-0833, 2021). A site's number counts its element's sites in the structure's order.", "Spin–orbit coupling is left out, which can move the gradients at and beside Ce. In our tests it moved some heavy elements' by next to nothing, and Bi's in Bi₂Se₃ by over half.", "In our tests on five metals of lanthanides with 4f in the core, each relaxed in both codes, our DFT code's and VASP's gradients at atoms other than the lanthanide and Pt differed by up to a quarter, and small ones and their asymmetries by more.", "Any hyperfine field from the 4f moments of Nd is left out.", "The remaining notes are on the crystal's structure and ground state.", "Nd is calculated as trivalent, with its 4f electrons held in the core, so their moment and levels are left out. Its PAW file is pslibrary's, regenerated with an added f projector that was set by agreement with VASP.", "r²SCAN leaves the 4f electron of trivalent Ce at the Fermi level, which can make an insulator a metal. A partly filled 4f shell has several states in r²SCAN, and a calculation can end in one that is up to 0.1 eV per atom above the lowest."], "caution": "Some of these results are doubtful; see the notes after them.", "values": {"sites": {"La1": {"Vzz_1e21_V_per_m2": -8.82, "asymmetry": 0.44, "isotope": "139La", "quadrupole_coupling_size_MHz": 43.9, "highest_NQR_line_MHz": 9.22}, "La2": {"Vzz_1e21_V_per_m2": -6.04, "asymmetry": 0.18, "isotope": "139La", "quadrupole_coupling_size_MHz": 30.1, "highest_NQR_line_MHz": 6.43}, "Ce": {"Vzz_1e21_V_per_m2": null}, "Nd": {"Vzz_1e21_V_per_m2": null}, "N1": {"Vzz_1e21_V_per_m2": -0.17, "asymmetry": 0.81, "Vzz_axis": "at 63° to its shortest bond (to Ce)", "isotope": "14N", "quadrupole_coupling_size_MHz": 0.085, "highest_NQR_line_MHz": 0.081}, "N2": {"Vzz_1e21_V_per_m2": -0.09, "asymmetry": 0.87, "Vzz_axis": "at 73° to its shortest bond (to Ce)", "isotope": "14N", "quadrupole_coupling_size_MHz": 0.045, "highest_NQR_line_MHz": 0.043}}}, "structure": {"cell": {"a": 6.356, "b": 11.006, "c": 6.382, "beta": 109.38}, "sites": [["La", "2a", 0, 0, 0], ["La", "4g", 0, 0.334, 0], ["Ce", "2d", 0, 0.5, 0.5], ["Nd", "4h", 0, 0.1667, 0.5], ["N", "4i", 0.2595, 0, 0.7397], ["N", "8j", 0.2386, 0.3403, 0.7373]], "relaxed_in": "r²SCAN", "starting_structure": "a calculated one from the Alexandria database"}, "ground_state": {"method": "r²SCAN", "program": "our DFT code", "energy_above_hull_meV_per_atom": 1, "magnetic_order_without_the_4f_moments_of_Nd": "none"}, "notes_on_the_results": {"notes": ["In 10²¹ V/m², Vzz comes out as +0.91 (asymmetry 0.51) at Ce. That isn't given as a value, since the f shell may be partly filled, and this calculation can't be relied on for which of its orbitals are filled.", "In 10²¹ V/m², Vzz comes out as +4.2 (asymmetry 0.04) at Nd. That isn't given as a value, since the 4f electrons are frozen as a round shell, which leaves out their own gradient.", "At N1, a coarser mesh of k-points changes the gradient by 6%.", "At N2, a coarser mesh of k-points changes the gradient by 12%.", "By Löwdin's projections, N1's p orbital along the axis of Vzz holds 1.39 electrons, and the two across it 1.38 each on average; N2's p orbital along the axis of Vzz holds 1.39 electrons, and the two across it 1.38 each on average. These counts move charge from anions to cations, so they compare only between sites with like neighbours, and to about 0.03 electron. In our tests an imbalance of under 0.2 electron followed the gradient poorly.", "At La1 and La2, a coarser mesh of k-points may change the gradient by up to a quarter, or by 0.04 × 10²¹ V/m² where it is small.", "Where the asymmetry is near 1, Vzz's sign and axis say little.", "The remaining notes are on the crystal's structure and ground state.", "The ground state's Fermi level lies about 0.8 eV above a gap of about 0.3 eV, with 1 electron between them for every 12 atoms."]}, "run_times": {"this_property": ["Our DFT code, r²SCAN single point with electric field gradients, 2 runs (12 atoms): 22 s (8×8×8 k-mesh) and 27 s (864 k-points) on 16 vCPUs.", "Our DFT code, r²SCAN single point (12 atoms, 8×8×8 k-mesh): 35 s on 16 vCPUs (Intel Xeon).", "Together these used 22 vCPU-minutes."]}}